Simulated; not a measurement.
{"formula": "Ba2CeNpO6", "space_group": "Fm-3m", "property": "Bader charges", "method": {"name": "r²SCAN+U (U = 1 eV on Ce and 1 eV on Np), with Bader's analysis of the density", "program": "our DFT code", "known_error": "In our tests on over 100 crystals, our DFT code's and VASP's mean charges of an element differed by 0.01 e in the median, and by about 0.3 e at most, in perchlorates, where our DFT code's match a calculation with all the electrons."}, "notes": ["A Bader charge is not an oxidation state: in a salt it's usually smaller, and in an alloy it also counts how the atoms share the space.", "Our own script averages the atoms' charges, and gives any maximum of the density on a bond between two like atoms of a non-metal or metalloid to those atoms.", "The values leave out spin–orbit coupling.", "The remaining notes are on the crystal's structure and ground state.", "The ground state's moments on neptunium are the spins alone, without the orbital moments that spin–orbit coupling brings. The real moments on neptunium, and their order, may be quite different, or they may vanish.", "In our tests on UO₂, CeO₂ and CeF₃, the gap in r²SCAN+U was about 1 to 3 eV too narrow (against the measured gaps in Chen and Kaltsoyannis, J. Phys. Chem. C 126, 11426, 2022; Lukens et al., Chemical Science, 2023; and Itoh et al., Journal of Luminescence, 2009).", "With spin–orbit coupling a gap in r²SCAN+U is usually too narrow, so it needn't be nearer the real one than the gap without.", "r²SCAN+U can choose the wrong magnetic order, or give one to a crystal that really has none."], "caution": "The crystal's structure or ground state is in some doubt; see the notes after the results.", "values": {"mean_charges_e": {"Ba": 1.6, "Ce": 2.34, "Np": 2.46, "O": -1.33}, "mean_basin_volumes_Å3": {"Ba": 25.6, "Ce": 15.1, "Np": 15.8, "O": 15.6}}, "structure": {"cell": {"a": 8.887}, "sites": [["Ba", "8c", 0.25, 0.25, 0.25], ["Ce", "4a", 0, 0, 0], ["Np", "4b", 0.5, 0.5, 0.5], ["O", "24e", 0.2507, 0, 0]], "relaxed_in": "r²SCAN+U (U = 1 eV on Ce and 1 eV on Np)", "starting_structure": "a guess, made by putting other elements into another crystal's structure, and relaxing or resizing it with learned potentials"}, "ground_state": {"method": "r²SCAN+U", "program": "our DFT code", "energy_above_hull_meV_per_atom": 45, "magnetic_order": "ferromagnetic", "kind_of_order_is_decided_in_this_method": false}, "notes_on_the_results": {"notes": ["The remaining notes are on the crystal's structure and ground state.", "The magnetic order is undecided, since the lowest states are too close to rank with confidence.", "The gap depends on the order: in r²SCAN+U and on the same k-points, another state, with opposed spins and no net moment, has a gap that is 0.10 eV wider."]}, "run_times": {"this_property": ["Our DFT code, r²SCAN+U single point with Bader charges (10 atoms, 6×6×6 k-mesh, spin-polarised): 44 s on 4 vCPUs (Intel Xeon)."]}}